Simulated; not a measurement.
{"formula": "Hf4TaN4", "space_group": "I4/m", "property": "optical response and colour of a metal", "method": {"name": "r²SCAN", "program": "dft", "known_error": "In our tests on 21 metals, its reflectance near 633 nm missed the measured one by 4 percentage points in the median, but by 19 to 28 in copper, TiN and AuAl₂, and in an earlier test by 38 in VN."}, "notes": ["The spectrum is that of independent particles, without local fields or spin–orbit coupling. The free electrons' damping isn't calculated, but taken as 0.1 eV. The transitions between bands are smeared by 0.1 eV, and their lifetimes, which would smooth peaks and dips, are left out.", "A reflectance is a flat surface's at normal incidence, and the colour is that of its mirror reflection in daylight. They and ε are means over polarisations. The film is free-standing and has that mean ε, and the sunlight is AM1.5G. The sphere is far smaller than the wavelength, and a value for a range is a mean over photon energy.", "The lowest plasmon is taken as the first energy at which ε₁ rises through zero with an ε₂ under 2, or under 5 if that zero is sharp. The strongest peak of energy loss can lie far higher. Over 8 eV ε₁ often grazes zero, so the plasmon can be many eV wide, and another zero could have counted. Its energy hasn't been tested against measurement."], "values": {"unscreened_plasma_energy_of_free_electrons_eV": 3.7, "least_unscreened_plasma_energy_over_polarisations_eV": 2.89, "polarisation_of_plasmon_and_onset": "across c", "lowest_plasmon_eV": 19.46, "interband_onset_eV": null, "reflectance_percent": {"450 nm": 56, "550 nm": 62, "633 nm": 60, "650 nm": 60}, "permittivity_at_633_nm": {"ε1": -2.9, "ε2": 22}, "interband_ε2": {"0.5 eV": 35, "0.75 eV": 41, "1 eV": 44, "1.25 eV": 41, "1.5 eV": 29, "2 eV": 21, "3 eV": 12, "5 eV": 5.7}, "plasmonic_quality_−ε1/ε2_at_633_nm": 0.13, "colour_CIELAB": {"L*": 82, "a*": -2, "b*": 5, "C*": 5}, "sunlight_absorbed_by_an_opaque_piece_percent": 40, "daylight_through_a_10_nm_film_percent": 24, "width_of_hyperbolic_range_eV": 0.0, "absorption_of_a_small_sphere_in_water_um2_per_um3": {"400 to 700 nm": 17, "700 to 1350 nm": 3.7}, "mean_interband_ε2_from_800_to_2500_nm": 39}, "structure": {"cell": {"a": 7.022, "c": 4.562}, "sites": [["Hf", "8h", 0.2009, 0.4005, 0], ["Ta", "2a", 0, 0, 0], ["N", "8h", 0.0981, 0.699, 0]], "relaxed_in": "r²SCAN", "starting_structure": "a calculated one from the Alexandria database"}, "ground_state": {"method": "r²SCAN", "program": "dft", "energy_above_hull_meV_per_atom": 74, "magnetic_order": "none"}, "notes_on_the_results": {"notes": ["The free electrons' plasma energy is 3.70 eV (4.0 across c and 2.9 along c). The plasmon is given for light polarised across c, where the crystal conducts best. That polarisation's ε₁ first rises through zero at 0.55 eV, but with an ε₂ of 56 that is too damped to count as a plasmon. The lowest zero that is sharp, or has little loss, is the plasmon at 19.46 eV.", "Up to 8 eV, the mean ε₂ of the transitions between bands has local peaks of 46 at 1.1 eV and 7.3 at 7.0 eV. For light polarised across c, the ε₂ of the transitions between bands is already over 1 at 0.3 eV, the lowest energy that is looked at, so no onset is given. A clear window, in which it stays under 1 just above the plasmon, is looked for only where the plasmon lies under 5 eV.", "At 633 nm, by axis, ε is −12 + 24i across c and 16 + 17i along c. Depending on the polarisation, it reflects 67% across c and 47% along c, a contrast of 21 points by the unrounded values.", "Between 0.5 and 5 eV, a small sphere of it in water absorbs with its most prominent peak at 4.58 eV, where its cross-section for each volume is 57 μm² per μm³ and ε is −0.15 + 5.4i for the polarisation that absorbs most. The sphere's plasmon needs ε₁ near −3.5 and a small ε₂.", "From 1.15 eV to 2.87 eV, ε₁ is negative for one polarisation and positive for another, and that is the widest of several such stretches. But to count as hyperbolic it has to be larger in size than ε₂ in both, and no such range is 0.05 eV wide. Within that stretch it comes nearest at 2.17 eV, where ε is −13 + 18i across c and 15 + 21i along c."]}, "run_times": {"this_property": ["r²SCAN single point with independent-particle optics (9 atoms, 640 k-points, 62 empty bands): 44 min on 4 vCPUs (AMD EPYC)."]}}